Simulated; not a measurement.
{"formula": "LaCu6Au6", "space_group": "Immm", "property": "orbital make-up of the electronic states", "method": {"name": "r²SCAN, with Löwdin's projections of the states", "program": "our DFT code", "known_error": "In our tests on 61 crystals, our DFT code and VASP agreed within 0.05 eV on a centre and 1 point on a share nine times in ten, but another choice of orbitals often changes a share by 10 to 60% of itself, and typically moves a centre by 0.1 eV, or by 0.3 for an early metal's d and 0.7 for a metal's p."}, "notes": ["Our DFT code projects the states on free atoms' orbitals, made orthogonal by Löwdin's method, and our own script averages over energy, so counts and shares are approximate.", "A shell's centre is the mean energy of the middle 80% of its filled states, over all its element's atoms, and its marks are the means around their 10% and 90% points. Its count includes its share of the bonds, so a formally empty shell has one too.", "Energies are from the Fermi level, and states are counted down to −12 eV, or −17 for La 5d. A shell may have gaps between its marks, so its centre is a mean and needn't be a level. Weight in a distant band can pull a mark far out, and the centre too.", "Densities of states are of both spins, and are converged to about 5%, except beside narrow peaks and in dips. Those at the Fermi level are averaged over about 0.1 eV, so beside a steep edge they take in its tail.", "The d shell of La is wide enough to take in part of the neighbours' states, so its weight in the filled states and at the Fermi level can be too high.", "The f shell of La is empty in the free atom, so its count is mixed in from other states, and its weight in the filled states and at the Fermi level depends much on the projection.", "These states are calculated without spin–orbit coupling, which would split Au 5d."], "caution": "Some of these results are doubtful; see the notes after them.", "structure": {"cell": {"a": 5.177, "b": 8.98, "c": 8.969}, "sites": [["La", "2a", 0, 0, 0], ["Cu", "4j", 0.5, 0, 0.2361], ["Cu", "8k", 0.25, 0.25, 0.25], ["Au", "4g", 0, 0.3453, 0], ["Au", "4h", 0, 0.3041, 0.5], ["Au", "4i", 0, 0, 0.3387]], "relaxed_in": "r²SCAN", "starting_structure": "a calculated one from the Alexandria database"}, "values": {"filled_shells": {"La 5d": {"electrons_per_atom": 2.3, "centre_eV": -3.62, "lower_mark_eV": -6.5, "upper_mark_eV": -0.5}, "La 4f": {"electrons_per_atom": 0.2, "centre_eV": -2.89, "lower_mark_eV": -5.6, "upper_mark_eV": -0.3}, "Cu 3d": {"electrons_per_atom": 9.8, "centre_eV": -2.71, "lower_mark_eV": -4.5, "upper_mark_eV": -1.8}, "Au 5d": {"electrons_per_atom": 9.7, "centre_eV": -4.74, "lower_mark_eV": -6.2, "upper_mark_eV": -2.6}}, "states_at_the_fermi_level_per_eV_per_atom": 0.31, "mean_states_per_eV_per_atom_in_ranges_from_the_fermi_level": {"−1.5 to 0 eV": 0.34, "−0.3 to 0 eV": 0.3, "0 to 0.3 eV": 0.28, "0 to 1.5 eV": 0.35}, "shares_at_the_fermi_level_percent": {"Cu 3d": 16, "La 5d": 14, "Au 5d": 10, "La 4f": 2, "the rest": 57}, "states_at_the_fermi_level_per_eV_per_atom_of_its_element": {"La 5d": 0.58, "La 4f": 0.073, "Cu 3d": 0.11, "Au 5d": 0.069}}, "ground_state": {"method": "r²SCAN", "program": "our DFT code", "energy_above_hull_meV_per_atom": 21, "magnetic_order": "none"}, "notes_on_the_results": {"notes": ["Within 1.5 eV of the Fermi level the density of states, per eV and atom and averaged over about 0.1 eV, is highest (0.41) at the lower end of that range. Within 1.5 eV of the Fermi level it is lowest (0.27) at +0.30 eV.", "The rest of the states lies in shells that aren't named, such as most elements' outer s, or in no orbital, as between the atoms. At the Fermi level it is so large that the named shells are a poor description. Most metals' empty p shells aren't projected on, so their neighbours' counts and shares take in part of that weight."]}, "run_times": {"this_property": ["Our DFT code, r²SCAN single point with density of states (13 atoms, 8×8×8 k-mesh, 15×15×15 k-mesh for the density of states): 2.4 min on 16 vCPUs (Intel Xeon)."]}}